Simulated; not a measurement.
{"formula": "BaBi2Nb2O9", "space_group": "I4/mmm", "property": "orbital make-up of the electronic states", "method": {"name": "r²SCAN, with Löwdin's projections of the states", "program": "our DFT code", "known_error": "In our tests on 61 crystals, our DFT code and VASP agreed within 0.05 eV on a centre and 1 point on a share nine times in ten, but another choice of orbitals often changes a share by 10 to 60% of itself, and typically moves a centre by 0.1 eV, or by 0.3 for an early metal's d and 0.7 for a metal's p."}, "notes": ["Our DFT code projects the states on free atoms' orbitals, made orthogonal by Löwdin's method, and our own script averages over energy, so counts and shares are approximate.", "A shell's centre is the mean energy of the middle 80% of its filled states, over all its element's atoms, and its marks are the means around their 10% and 90% points. Its count includes its share of the bonds, so a formally empty shell has one too.", "What a shell has below the lowest energy that is counted, as in the 2s bands of N, O and F, is left out, so its count can be short.", "Energies are from the valence-band top, and states are counted down to −12 eV, or −17 for Ba 5p and Bi 6s. A shell may have gaps between its marks, so its centre is a mean and needn't be a level. Weight in a distant band can pull a mark far out, and the centre too.", "The shares of the highest filled and the lowest empty state are means over any states that are degenerate with them. Those within 0.3 eV can differ, since a flatter band nearby can outweigh that state.", "The rest of the states lies in shells that aren't named, such as most elements' outer s, or in no orbital, as between the atoms. Most metals' empty p shells aren't projected on, so their neighbours' counts and shares take in part of that weight.", "The empty d shell of Ba is projected on for the shares, and not for the counts.", "The d shell of Ba is wide enough to take in part of the neighbours' states, so its weight in the filled states can be too high.", "These states are calculated without spin–orbit coupling, which would split Ba 5p and Bi 6p.", "The remaining notes are on the crystal's structure and ground state.", "The gap in r²SCAN is typically 20 to 30% too narrow, by our tests."], "caution": "The crystal's structure or ground state is in some doubt; see the notes after the results.", "values": {"filled_shells": {"Ba 5p": {"electrons_per_atom": 5.9, "centre_eV": -10.07, "lower_mark_eV": -10.4, "upper_mark_eV": -7.7}, "Bi 6s": {"electrons_per_atom": 1.8, "centre_eV": -9.0, "lower_mark_eV": -10.5, "upper_mark_eV": -2.1}, "Bi 6p": {"electrons_per_atom": 1.3, "centre_eV": -3.89, "lower_mark_eV": -5.5, "upper_mark_eV": -1.9}, "Nb 4d": {"electrons_per_atom": 2.5, "centre_eV": -3.83, "lower_mark_eV": -5.5, "upper_mark_eV": -2.3}, "O 2p": {"electrons_per_atom": 5.0, "centre_eV": -2.52, "lower_mark_eV": -5.0, "upper_mark_eV": -0.7}}, "shares_within_0.3_eV_of_the_valence_band_top_percent": {"O 2p": 95, "Ba 5d": 1, "the rest": 3}, "shares_within_0.3_eV_of_the_conduction_band_bottom_percent": {"Nb 4d": 95, "O 2p": 4, "Ba 5d": 1, "the rest": 1}, "shares_of_the_highest_filled_state_percent": {"O 2p": 96, "the rest": 4}, "shares_of_the_lowest_empty_state_percent": {"Nb 4d": 98, "Ba 5d": 2}}, "structure": {"cell": {"a": 3.943, "c": 24.663}, "sites": [["Ba", "2a", 0, 0, 0], ["Bi", "4e", 0, 0, 0.2012], ["Nb", "4e", 0, 0, 0.4105], ["O", "2b", 0, 0, 0.5], ["O", "4d", 0, 0.5, 0.25], ["O", "4e", 0, 0, 0.3351], ["O", "8g", 0, 0.5, 0.0822]], "relaxed_in": "r²SCAN", "starting_structure": "a calculated one from the Open Quantum Materials Database"}, "ground_state": {"method": "r²SCAN", "program": "our DFT code", "energy_above_hull_meV_per_atom": 21, "magnetic_order": "none"}, "notes_on_the_results": {"notes": ["The highest energy at which Ba 5p holds most of the states is −9.77 eV, with no empty range between that and the next filled states.", "The remaining notes are on the crystal's structure and ground state.", "The crystal lies 21 meV per atom above another structure of this formula, one from the Materials Project in space group Cmc2_1."]}, "run_times": {"this_property": ["Our DFT code, r²SCAN single point with density of states, 2 runs (14 atoms, 7×7×7 k-mesh, 14×14×14 k-mesh for the density of states): 13 to 22 s each on 16 vCPUs (AMD EPYC).", "Of these, the runs added for the analysis of the shells used 3.5 vCPU-minutes.", "Of these, the runs added for the analysis of the band edges used 5.9 vCPU-minutes."]}}